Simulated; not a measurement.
{"formula": "C16H12CdN6S4", "space_group": "P2_1/c", "property": "spin–orbit splittings at the band edges", "method": {"name": "r²SCAN with spin–orbit coupling", "program": "dft", "known_error": "In our tests on 11 semiconductors with no atom heavier than tellurium, r²SCAN's split-off energies were typically 5% under the measured ones (in Carrier and Wei, arXiv:cond-mat/0403409), while its gaps are usually too narrow, and its spin splittings have had only one test against measurement (Sakano et al., arXiv:1205.3005)."}, "notes": ["The bands, and so the gap, were made self-consistent with spin–orbit coupling, with no atom moved.", "The crystal has an inversion, which with time reversal keeps every level twofold, so no band's spins are split.", "Coordinates of k are in the reciprocal axes of the conventional cell.", "The remaining notes are on the crystal's structure and ground state.", "The gap in r²SCAN+rVV10 is typically 20 to 30% too narrow, by our tests."], "structure": {"cell": {"a": 5.861, "b": 11.292, "c": 14.74, "beta": 98.6}, "sites": [["Cd", "2a", 0, 0, 0], ["C", "4e", 0.046, 0.023, 0.5408], ["C", "4e", 0.0524, 0.6528, 0.6954], ["C", "4e", 0.2586, 0.5169, 0.0955], ["C", "4e", 0.3228, 0.0334, 0.6824], ["C", "4e", 0.4018, 0.6049, 0.0671], ["C", "4e", 0.4044, 0.14, 0.3749], ["C", "4e", 0.4911, 0.6421, 0.464], ["C", "4e", 0.4845, 0.0061, 0.2612], ["N", "4e", -0.0111, 0.5754, 0.6441], ["N", "4e", 0.3187, 0.6147, 0.4895], ["N", "4e", 0.3532, 0.0905, 0.2913], ["H", "4e", 0.0408, 0.5945, 0.9286], ["H", "4e", 0.2192, 0.1027, 0.706], ["H", "4e", 0.2098, 0.1209, 0.2491], ["H", "4e", 0.3635, 0.6474, 0.0009], ["H", "4e", 0.2869, 0.2072, 0.3925], ["H", "4e", 0.4301, 0.5262, 0.6924], ["S", "4e", 0.1379, 0.7544, 0.771], ["S", "4e", 0.2706, 0.1867, 0.0703]], "relaxed_in": "r²SCAN+rVV10", "starting_structure": "a measured one from the Crystallography Open Database"}, "values": {"r²SCAN_gap_without_the_coupling_eV": 1.39, "r²SCAN_gap_with_the_coupling_eV": 1.39, "valence_top_at": "zone-boundary point k = (0.5, 0, 0)", "conduction_bottom_at": "zone-boundary point k = (0.5, 0, 0)", "valence_spin_splitting_meV": 0, "valence_spin_splitting_coefficient_α_eV_Å": 0, "conduction_spin_splitting_meV": 0, "conduction_spin_splitting_coefficient_α_eV_Å": 0}, "ground_state": {"method": "r²SCAN+rVV10", "program": "dft", "energy_above_hull_meV_per_atom": 239, "magnetic_order": "none"}, "notes_on_the_results": {"notes": ["Without the coupling, neither edge is a threefold level that lies clear of the other bands, so no split-off energy is given.", "The remaining notes are on the crystal's structure and ground state.", "Its volume ends 6% smaller than in the measured structure from which it began. The calculation leaves out thermal and zero-point expansion."]}, "run_times": {"this_property": ["r²SCAN single point, 2 runs (78 atoms): 10 s (12 k-points) and 18 s (40 k-points) on 16 vCPUs (AMD EPYC).", "r²SCAN single point with band energies, 2 runs (78 atoms, 12 k-points): 20 s (bands at 18 k-points) and 29 s (bands at 35 k-points) on 16 vCPUs (AMD EPYC).", "r²SCAN+SOC single point with band energies (78 atoms, 12 k-points, with a search for the band edges over many further k-points): 70 s on 16 vCPUs (AMD EPYC).", "Together these used 39 vCPU-minutes."]}}